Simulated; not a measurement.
{"formula": "Mo2MnB2", "space_group": "Immm", "property": "electric field gradients and quadrupole couplings", "method": {"name": "r²SCAN", "program": "dft", "known_error": "In our tests on 74 crystals, none a known magnet or with a U, 83 quadrupole couplings lay typically 10% from the measured ones, but small ones can be far off, and in four salts with nearly degenerate d orbitals Fe's Mössbauer splittings were mostly 1.6 to 3 times too large."}, "notes": ["The gradients are for atoms at rest. Vzz is the tensor's principal value of largest size. A coupling is the size of eQVzz/h, for the isotope's tabulated quadrupole moment Q (Stone, IAEA, INDC(NDS)-0833, 2021).", "The gradients are those of the magnetic state, whose order, uneven filling of the orbitals or slight distortion can give a site a gradient or an asymmetry that the structure's symmetry forbids. Where it makes a site's atoms differ, the largest is given. An NQR line leaves out the hyperfine field of that order, which would split it.", "The remaining notes are on the crystal's structure and ground state.", "r²SCAN can give a metal moments that are too large, or that the real one lacks, and can choose the wrong order."], "caution": "Some of these results are doubtful; see the notes after them.", "structure": {"cell": {"a": 3.165, "b": 4.711, "c": 7.081}, "sites": [["Mo", "4i", 0, 0, 0.2966], ["Mn", "2b", 0, 0.5, 0.5], ["B", "4g", 0, 0.3074, 0]], "relaxed_in": "r²SCAN", "starting_structure": "a calculated one from the Open Quantum Materials Database"}, "values": {"sites": {"Mo": {"Vzz_1e21_V_per_m2": 1.75, "asymmetry": 0.6, "isotope": "95Mo", "quadrupole_coupling_size_MHz": 0.929, "highest_NQR_line_MHz": 0.262}, "Mn": {"Vzz_1e21_V_per_m2": 0.38, "asymmetry": 0.94, "isotope": "55Mn", "quadrupole_coupling_size_MHz": 3.05, "highest_NQR_line_MHz": 0.813}, "B": {"Vzz_1e21_V_per_m2": -0.29, "asymmetry": 0.42, "Vzz_axis": "along a", "isotope": "11B", "quadrupole_coupling_size_MHz": 0.284, "highest_NQR_line_MHz": 0.146}}}, "ground_state": {"method": "r²SCAN", "program": "dft", "energy_above_hull_meV_per_atom": 70, "magnetic_order": "ferromagnetic"}, "notes_on_the_results": {"notes": ["By Löwdin's projections, B's p orbital along the axis of Vzz holds 0.92 electrons, and the two across it 0.89 each on average. These counts move charge from anions to cations, so they compare only between sites with like neighbours, and to about 0.03 electron. In our tests an imbalance of under 0.2 electron followed the gradient poorly.", "At Mo and Mn, a coarser mesh of k-points may change the gradient by up to a quarter, or by 0.04 × 10²¹ V/m² where it is small.", "Where the asymmetry is near 1, Vzz's sign and axis say little.", "The remaining notes are on the crystal's structure and ground state.", "The crystal lies 70 meV per atom above another structure of this formula, one from the Materials Project in space group P4/mbm."]}, "run_times": {"this_property": ["r²SCAN single point with electric field gradients, 2 runs (5 atoms, spin-polarised): 29 s (3,600 k-points) and 56 s (6,912 k-points) on 16 vCPUs (AMD EPYC).", "r²SCAN single point (5 atoms, 2,048 k-points, spin-polarised): 68 s on 4 vCPUs (AMD EPYC).", "Together these used 27 vCPU-minutes."]}}